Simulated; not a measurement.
{"formula": "PrAuSn", "space_group": "P6_3mc", "property": "phonon-limited electrical resistivity", "method": {"name": "An attempt at harmonic phonons and their coupling to the electrons by linear response in r²SCAN, without spin–orbit coupling, and then at the Boltzmann equation, whose result our own script scales to the converged plasma energy", "program": "our DFT code"}, "notes": ["Our DFT code relaxed the crystal again in r²SCAN, where its volume is the same. Linear response gave its harmonic phonons and their coupling to the electrons, on a mesh that stands for a supercell 14 Å wide. The electrons' smearing of 0.4 eV, with which the phonons were calculated, can hide a weak charge-density wave. For the sums over the Fermi surface, the phonons and their coupling were interpolated onto a much denser mesh.", "The remaining notes are on the crystal's structure and ground state.", "A real form can lie above another if it is made at high pressure or temperature. DFT can also misrank two forms, as r²SCAN puts rutile above anatase, and hcp Co above bcc.", "Pr is calculated as trivalent, with its 4f electrons held in the core, so their moment and levels are left out. Its PAW file is pslibrary's, regenerated with an added f projector that was set by agreement with VASP.", "The ground state's values with spin–orbit coupling are our DFT code's without it, plus the changes that VASP finds in r²SCAN, since our DFT code can't add it with our PAW files that hold 4f electrons in the core."], "caution": "Some of these results are doubtful; see the notes after them.", "structure": {"cell": {"a": 4.756, "c": 7.803}, "sites": [["Pr", "2a", 0, 0, 0], ["Au", "2b", "1/3", "2/3", 0.188], ["Sn", "2b", "1/3", "2/3", 0.7751]], "relaxed_in": "r²SCAN", "starting_structure": "a calculated one from the Materials Project"}, "values": {"resistivity_300K_microohm_cm": null}, "ground_state": {"method": "r²SCAN", "program": "our DFT code", "energy_above_hull_meV_per_atom": 14, "magnetic_order_without_4f_moments": "none"}, "notes_on_the_results": {"notes": ["No value is given. It is a semimetal or a poor metal, with a plasma energy of 1.4 eV in r²SCAN, whose few carriers depend too much on the functional and the mesh.", "The run's numbers follow all the same. They may be far off.", "By the Boltzmann equation, phonons give a perfect crystal 35.3 μΩ cm at 300 K, as the inverse of its mean conductivity. It is 26.4 in the plane of a and b, and 110 along c.", "Carriers, in r²SCAN: a plasma energy of 1.38 eV, 0.29 states per eV per atom at the Fermi level, and a root mean square speed of 0.25 × 10⁶ m/s. The plasma energy is a root mean square over directions. It is 1.57 in the plane of a and b, and 0.909 along c. The density of states is averaged over much less than 0.1 eV, and a mean over that range differs from it.", "Scattering: λ = 0.71, and λ_tr = 0.45 with each collision counted by how much it turns the current. Half of λ_tr comes from phonons under 9.7 meV. The lifetime, by Drude's formula, is 72.4 fs.", "In μΩ cm, the resistivity is 1207 λ_tr over the square of the plasma energy in eV, times 0.98 for how fully 300 K excites the phonons, and times 0.13 for the rest: the current favours the states that scatter least, and the bands change within kT of the Fermi level. With only the temperature and the phonons' excitation changed, as in Ziman's formula, it rises by 0.343% per K at 300 K, and falls to 7.47 μΩ cm at 77 K, where that formula errs high. Half of the resistivity at 77 K comes from phonons under 8.8 meV.", "The mean free path, weighted by the current, is 119 nm. A square wire 8 nm wide along the best of three directions at right angles would have 225 μΩ cm, if its walls scatter every electron diffusely. Wires in other directions may differ: in our two tests on cubic metals, they gave up to 7% more in NiAl, and about twice as much in ReO₃.", "By Drude's formula, the resistivity is scaled from the plasma energy on the Fermi surface's mesh to the converged one. The mean free path isn't scaled, and its change with the mesh isn't given. With an eighth of the points on the mesh for the Fermi surface, the resistivity comes out 4% higher, and changes by up to 6% along single directions, and the wire's differs by under 1%. That is usually mostly the coarser mesh's own error, and no error bar. The density of states on the mesh for the Fermi surface is 50% above the converged one, so λ is probably about as much too high. The figure that is given for the states at the Fermi level is the converged one, and not the mesh's. The phonons' own mesh wasn't refined. At q = (0.5, 0, 0) and q = (0.5, 0, 0.5) in the reciprocal axes of the cell that is given, where a distortion would double the primitive cell, the phonons are merely interpolated, so an instability there could be missed.", "The Fermi level lies on a narrow peak, where the density of states is 26% above its mean over about 0.2 eV either way. The smeared phonons don't feel that peak, and scattering would wash it out, so λ may be too high. The 4f moments of Pr, which would scatter the carriers too, are left out. Spin–orbit coupling is left out, which may matter with Au.", "The remaining notes are on the crystal's structure and ground state.", "The crystal lies 14 meV per atom above another structure of this formula, one built by analogy with a form of SmAuSn, in space group F-43m."], "on_the_method": {"known_error": "In our tests it gave 0.35 to 1.6 times the measured resistivities of 37 compounds, and typically 0.85 times, but no crystal in those tests has 4f moments. Those runs had passed the checks that this one failed."}}, "run_times": {"this_property": ["Our DFT code, r²SCAN single point, 2 runs (6 atoms): 7 s (75 k-points) and 19 s (847 k-points) on 4 vCPUs (Intel Xeon).", "Our DFT code, r²SCAN relaxation (6 atoms, 320 k-points, 2 steps): 15 s on 4 vCPUs (Intel Xeon).", "Our DFT code, r²SCAN DFPT electron–phonon coupling with its ground state, Boltzmann resistivity and Eliashberg equations (6 atoms, 144 k-points, 18-point q-mesh, 3,888-point fine k- and q-mesh): 14 min on 16 vCPUs (AMD EPYC).", "Together these used 3.8 vCPU-hours."]}}